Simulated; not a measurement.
{"formula": "Zr3Co4As4", "space_group": "Pm", "property": "orbital make-up of the electronic states", "method": {"name": "r²SCAN, with Löwdin's projections of the states", "program": "our DFT code", "known_error": "In our tests on 61 crystals, our DFT code and VASP agreed within 0.05 eV on a centre and 1 point on a share nine times in ten, but another choice of orbitals often changes a share by 10 to 60% of itself, and typically moves a centre by 0.1 eV, or by 0.3 for an early metal's d and 0.7 for a metal's p."}, "notes": ["Our DFT code projects the states on free atoms' orbitals, made orthogonal by Löwdin's method, and our own script averages over energy, so counts and shares are approximate.", "A shell's centre is the mean energy of the middle 80% of its filled states, over all its element's atoms, and its marks are the means around their 10% and 90% points. Its count includes its share of the bonds, so a formally empty shell has one too.", "Energies are from the Fermi level, and states are counted down to −12 eV, or −17 for Zr 4d, As 4s and As 4p. A shell may have gaps between its marks, so its centre is a mean and needn't be a level. Weight in a distant band can pull a mark far out, and the centre too.", "Densities of states are of both spins, and are converged to about 5%, except beside narrow peaks and in dips. Those at the Fermi level are averaged over about 0.1 eV, so beside a steep edge they take in its tail.", "The rest of the states lies in shells that aren't named, such as most elements' outer s, or in no orbital, as between the atoms. Most metals' empty p shells aren't projected on, so their neighbours' counts and shares take in part of that weight.", "The remaining notes are on the crystal's structure and ground state.", "r²SCAN puts the magnetic metals Cr, Fe and Co too low in energy beside many of their compounds, so one that has been made can seem unstable, most of all where that element is among its competing phases.", "r²SCAN can give a metal moments that are too large, or that the real one lacks, and can choose the wrong order."], "values": {"filled_shells": {"Zr 4d": {"electrons_per_atom": 3.2, "centre_eV": -2.94, "lower_mark_eV": -7.7, "upper_mark_eV": -0.7}, "Co 3d": {"electrons_per_atom": 7.9, "centre_eV": -2.18, "lower_mark_eV": -4.3, "upper_mark_eV": -0.8}, "As 4s": {"electrons_per_atom": 1.5, "centre_eV": -12.22, "lower_mark_eV": -13.0, "upper_mark_eV": -9.1}, "As 4p": {"electrons_per_atom": 3.8, "centre_eV": -4.44, "lower_mark_eV": -6.3, "upper_mark_eV": -1.8}}, "states_at_the_fermi_level_per_eV_per_atom": 0.37, "mean_states_per_eV_per_atom_in_ranges_from_the_fermi_level": {"−1.5 to 0 eV": 0.83, "−0.3 to 0 eV": 0.29, "0 to 0.3 eV": 0.64, "0 to 1.5 eV": 0.63}, "shares_at_the_fermi_level_percent": {"Co 3d": 59, "Zr 4d": 28, "As 4p": 8, "As 4s": 1, "the rest": 5}, "states_at_the_fermi_level_per_eV_per_atom_of_its_element": {"Zr 4d": 0.38, "Co 3d": 0.6, "As 4s": 0.008, "As 4p": 0.079}}, "structure": {"cell": {"a": 6.429, "b": 3.874, "c": 7.098, "beta": 92.17}, "sites": [["Zr", "1a", 0, 0, 0], ["Zr", "1a", 0.4914, 0, 0.856], ["Zr", "1b", 0.5255, 0.5, 0.4725], ["Co", "1a", 0.3945, 0, 0.225], ["Co", "1a", 0.8762, 0, 0.6235], ["Co", "1b", 0.1597, 0.5, 0.7166], ["Co", "1b", 0.6642, 0.5, 0.1112], ["As", "1a", 0.2271, 0, 0.5306], ["As", "1a", 0.7625, 0, 0.2993], ["As", "1b", 0.2885, 0.5, 0.0688], ["As", "1b", 0.7859, 0.5, 0.7899]], "relaxed_in": "r²SCAN", "starting_structure": "a calculated one from the Open Quantum Materials Database"}, "ground_state": {"method": "r²SCAN", "program": "our DFT code", "energy_above_hull_meV_per_atom": 78, "magnetic_order": "antiferromagnetic"}, "notes_on_the_results": {"notes": ["Within 1.5 eV of the Fermi level the density of states, per eV and atom and averaged over about 0.1 eV, is highest (1.27) at the lower end of that range. Within 1.5 eV of the Fermi level it is lowest (0.26) at −0.10 eV."]}, "run_times": {"this_property": ["Our DFT code, r²SCAN single point with density of states (22 atoms, 162 k-points, 850-point k-mesh for the density of states, spin-polarised): 11 min on 16 vCPUs (Intel Xeon)."]}}